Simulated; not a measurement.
{"formula": "Ca2MgSnCl8", "space_group": "P2/m", "property": "spin–orbit splittings at the band edges", "method": {"name": "r²SCAN with spin–orbit coupling", "program": "dft", "known_error": "In our tests on 11 semiconductors with no atom heavier than tellurium, r²SCAN's split-off energies were typically 5% under the measured ones (in Carrier and Wei, arXiv:cond-mat/0403409), while its gaps are usually too narrow, and its spin splittings have had only one test against measurement (Sakano et al., arXiv:1205.3005)."}, "notes": ["The bands, and so the gap, were made self-consistent with spin–orbit coupling, with no atom moved.", "The crystal has an inversion, which with time reversal keeps every level twofold, so no band's spins are split.", "Coordinates of k are in the reciprocal axes of the conventional cell.", "The remaining notes are on the crystal's structure and ground state.", "The gap of a halide in r²SCAN+rVV10 is typically 25 to 35% too narrow, by our tests."], "structure": {"cell": {"a": 6.079, "b": 8.176, "c": 6.373, "beta": 90.18}, "sites": [["Ca", "2i", 0, 0.2397, 0], ["Mg", "1g", 0.5, 0, 0.5], ["Sn", "1h", 0.5, 0.5, 0.5], ["Cl", "2m", 0.2511, 0, 0.824], ["Cl", "2n", 0.2349, 0.5, 0.8565], ["Cl", "4o", 0.2681, 0.223, 0.345]], "relaxed_in": "r²SCAN+rVV10", "starting_structure": "a calculated one from the Alexandria database"}, "values": {"r²SCAN_gap_without_the_coupling_eV": 3.49, "r²SCAN_gap_with_the_coupling_eV": 3.43, "valence_top_at": "zone-boundary point k = (0.5, 0.5, 0)", "conduction_bottom_at": "near k = (0.46, 0, 0)", "valence_spin_splitting_meV": 0, "valence_spin_splitting_coefficient_α_eV_Å": 0, "conduction_spin_splitting_meV": 0, "conduction_spin_splitting_coefficient_α_eV_Å": 0}, "ground_state": {"method": "r²SCAN+rVV10", "program": "dft", "energy_above_hull_meV_per_atom": 39, "magnetic_order": "none"}, "notes_on_the_results": {"notes": ["Without the coupling, neither edge is a threefold level that lies clear of the other bands, so no split-off energy is given."]}, "run_times": {"this_property": ["r²SCAN single point, 2 runs (12 atoms): 11 s (36 k-points) and 22 s (108 k-points) on 4 vCPUs (Intel Xeon).", "r²SCAN single point with band energies (12 atoms, 36 k-points, bands at 74 k-points): 8 s on 16 vCPUs (Intel Xeon).", "r²SCAN single point with band energies (12 atoms, 36 k-points, bands at 30 k-points): 16 s on 4 vCPUs (Intel Xeon).", "r²SCAN+SOC single point with band energies (12 atoms, 36 k-points, with a search for the band edges over many further k-points): 14 s on 16 vCPUs (Intel Xeon).", "Together these used 9.1 vCPU-minutes."]}}